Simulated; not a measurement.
{"formula": "C9H16N2O3", "space_group": "P-1", "property": "band gap under pressure", "method": {"name": "r²SCAN+rVV10, from cells of slightly less and more volume with the shape and atoms relaxed, at 0 K", "program": "dft", "known_error": "In our tests of r²SCAN on nine mostly stiff crystals without moments, the gap's dE/d ln V was on average 1.0 eV from the measured one and its dE/dP 7 meV per GPa, though a soft crystal's error per GPa can be many times that."}, "notes": ["Its molecules, chains or layers are only weakly bound to one another, so the modulus, and any slope per GPa, is rough.", "The remaining notes are on the crystal's structure and ground state.", "In a crystal of molecules, the gap in r²SCAN+rVV10 was typically 35 to 45% narrower than by G₀W₀ in our tests."], "caution": "Some of these results are doubtful; see the notes after them.", "structure": {"cell": {"a": 5.662, "b": 7.973, "c": 11.587, "alpha": 84.53, "beta": 78.19, "gamma": 71}, "sites": [["C", "2i", 0.0181, 0.1383, 0.3094], ["C", "2i", 0.0883, 0.4555, 0.6676], ["C", "2i", 0.1294, 0.6963, 0.866], ["C", "2i", 0.1552, 0.27, 0.7247], ["C", "2i", 0.217, 0.7364, 0.6165], ["C", "2i", 0.2564, 0.0478, 0.1123], ["C", "2i", 0.2787, 0.5509, 0.675], ["C", "2i", 0.4327, 0.8152, 0.6082], ["C", "2i", 0.485, 0.4323, 0.8537], ["H", "2i", 0.0329, 0.1992, 0.7054], ["H", "2i", 0.1029, 0.4643, 0.2915], ["H", "2i", 0.0832, 0.4475, 0.5748], ["H", "2i", 0.1492, 0.8369, 0.4621], ["H", "2i", 0.13, 0.2736, 0.8206], ["H", "2i", 0.1916, 0.9507, 0.0781], ["H", "2i", 0.3262, 0.1248, 0.0387], ["H", "2i", 0.3519, 0.193, 0.6901], ["H", "2i", 0.4052, 0.9804, 0.1624], ["H", "2i", 0.3807, 0.9474, 0.5667], ["H", "2i", 0.391, 0.3638, 0.9254], ["H", "2i", 0.3945, 0.6628, 0.2121], ["H", "2i", 0.3948, 0.2689, 0.4453], ["H", "2i", 0.3975, 0.5106, 0.1091], ["H", "2i", 0.4673, 0.4731, 0.6301], ["H", "2i", 0.4725, 0.827, 0.6947], ["O", "2i", 0.1223, 0.7044, 0.9718], ["O", "2i", 0.1651, 0.0119, 0.354], ["O", "2i", 0.169, 0.7224, 0.504], ["N", "2i", 0.0492, 0.1698, 0.1903], ["N", "2i", 0.2991, 0.5682, 0.7971]], "relaxed_in": "r²SCAN+rVV10", "starting_structure": "a measured one from the Crystallography Open Database"}, "values": {"gap_slope_with_pressure_meV_per_GPa": -51.0, "gap_slope_with_log_volume_eV": 0.72, "least_direct_gap_slope_with_log_volume_eV": 0.76, "hydrostatic_bulk_modulus_GPa": 14.1}, "ground_state": {"method": "r²SCAN+rVV10", "program": "dft", "energy_above_hull_meV_per_atom": 127, "band_gap_eV": 4.35, "magnetic_order": "none"}, "notes_on_the_results": {"notes": ["With 2% less and more volume (steps of 0.02 in ln V), and the shape and atoms relaxed, the pressure changes by +0.31 and −0.25 GPa, which is a bulk modulus of 14.1 GPa. Each 1% of volume changes a by 0.62%, b by 0.29% and c by 0.16%, and the angles too.", "The r²SCAN+rVV10 gap changes by −15 meV when squeezed and by +14 meV when stretched, so dE/d ln V is 0.72 eV and dE/dP is −51.0 meV per GPa.", "The least direct gap changes by −16 meV when squeezed and by +15 meV when stretched, so its dE/d ln V is 0.76 eV and its dE/dP is −53.8 meV per GPa.", "A slope of under 1 eV in the volume is within the method's error, so even its sign is unsure."]}, "run_times": {"this_property": ["r²SCAN+rVV10 relaxation in a fixed cell, 11 runs (60 atoms, 100 k-points): from 22 s (1 step) to 2.1 min (8 steps) on 16 vCPUs, summing to 13 min.", "r²SCAN+rVV10 single point with band energies, 3 runs (60 atoms, 24 k-points): from 12 s (bands at 43 k-points) to 21 s (bands at 39 k-points) on 16 vCPUs (Intel Xeon), summing to 46 s.", "Together these used 3.6 vCPU-hours."]}}